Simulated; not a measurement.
{"formula": "CuMgScS3", "space_group": "P2_1/m", "property": "relaxed structure and formation energy", "method": {"name": "r²SCAN", "program": "dft", "known_error": "On compounds other than oxides and halides in our tests, it missed measured formation enthalpies by 0.06 eV per atom and volumes by 1.6% on average. Its competing phases and elements may have used any of our builds. Put on one zero, their energies agreed within 0.13 meV per atom in nine of ten, but about one magnetic run in fifty ended in another state."}, "notes": ["A learned potential took the relaxation's first steps, and DFT finished it. No distortion of lower symmetry was looked for, except any that an order of spins or orbitals brings, so the crystal may be unstable against one.", "The hull is built from a list of measured and predicted phases of these elements, in the same method. Most of those were relaxed by a learned potential and then loosely by DFT, which in a few left the potential's cell as it was.", "In our tests the cohesive energies of 22 transition metals missed by 0.4 eV per atom on average, and a compound carries its elements' errors in proportion.", "A label such as S1 counts that element's sites, in the structure's order.", "Our list of phases has no other structure of this formula, so none was compared.", "r²SCAN puts Cu's and Ag's filled d levels too high, so such a compound's gap is typically 0.6 to 1.1 eV too narrow, and can close."], "values": {"formation_energy_eV_per_atom": -1.446, "energy_above_hull_meV_per_atom": 109, "cohesive_energy_eV_per_atom": 4.53, "band_gap_eV": 0.71, "gap_is_direct": false, "least_direct_gap_eV": 0.72, "density_g_per_cm3": 3.54, "volume_Å3_per_atom": 17.9, "magnetic_order": "none", "dimensions_of_bonding": 3, "is_polar": false, "nearest_neighbours_Å": {"Cu–S": 2.26, "Sc–S": 2.55, "Mg–S": 2.64}, "neighbours": {"Cu": "4 S (1 at 2.26, 2 at 2.31 and 1 at 2.53 Å), 2 Cu at 2.49 Å, 1 Mg at 2.96 Å and 2 Sc at 2.97 Å", "Mg": "6 S (2 at 2.64 and 4 at 2.74 Å) [MgS₆ trigonal prism]", "Sc": "6 S (2 at 2.55, 3 at 2.60 and 1 at 2.67 Å) and 2 Cu at 2.97 Å [ScS₆ octahedron, angles 84 to 95°]", "S1": "1 Cu at 2.26 Å, 2 Sc at 2.55 Å and 2 Mg at 2.74 Å", "S2": "3 Sc (2 at 2.60 and 1 at 2.67 Å) and 2 Mg at 2.64 Å", "S3": "3 Cu (2 at 2.31 and 1 at 2.53 Å), 1 Sc at 2.60 Å and 2 Mg at 2.74 Å"}, "shortest_distances_of_other_pairs_Å": {"Mg–Sc": 3.59, "Mg–Mg": 3.6, "Sc–Sc": 3.6}, "lowest_mixture_of_other_formulas": [{"formula": "CuScS2", "space_group": "P3m1", "share_of_atoms": 0.667, "formation_energy_eV_per_atom": -1.493, "structure_is_from": "the Materials Project"}, {"formula": "MgS", "space_group": "Fm-3m", "share_of_atoms": 0.333, "formation_energy_eV_per_atom": -1.677, "structure_is_from": "the Materials Project"}], "energy_above_that_mixture_meV_per_atom": 109}, "structure": {"cell": {"a": 7.115, "b": 3.599, "c": 8.578, "beta": 102.02}, "sites": [["Cu", "2e", 0.0931, 0.25, 0.0827], ["Mg", "2e", 0.2163, 0.25, 0.7737], ["Sc", "2e", 0.6811, 0.25, 0.6718], ["S", "2e", 0.0686, 0.25, 0.3416], ["S", "2e", 0.5879, 0.25, 0.3533], ["S", "2e", 0.7326, 0.25, 0.9809]], "relaxed_in": "r²SCAN", "before_relaxation": {"source": "a calculated one from the Open Quantum Materials Database", "space_group": "P2_1/m", "cell": {"a": 7.108, "b": 3.6, "c": 8.565, "beta": 101.65}, "sites": [["Cu", "2e", 0.09, 0.25, 0.0873], ["Mg", "2e", 0.2158, 0.25, 0.775], ["Sc", "2e", 0.682, 0.25, 0.671], ["S", "2e", 0.0679, 0.25, 0.3477], ["S", "2e", 0.5868, 0.25, 0.3518], ["S", "2e", 0.7322, 0.25, 0.9811]]}}, "notes_on_the_results": {"notes": ["Through its 4 S, Cu shares edges with 2 Cu, 3 Mg and 2 Sc, and corners with 2 Cu (Cu–S–Cu 102°), 2 Mg and 1 Sc. Through its 6 S, Mg shares faces with 2 Mg, edges with 3 Cu and 2 Sc, and corners with 2 Cu and 8 Sc. Through its 6 S, Sc shares edges with 2 Cu, 2 Mg and 4 Sc, and corners with 1 Cu and 8 Mg.", "The formation energy is relative to fcc Cu, hcp Mg, hcp Sc (ferromagnetic in r²SCAN, unlike the real metal; the moments lower that metal by about 40 meV per Sc atom) and orthorhombic S₈.", "No moments survive from a start with parallel spins.", "The band gap is indirect, from Γ to the zone-boundary point k = (0, 0, 0.5). The least direct gap lies at the zone-boundary point k = (0, 0, 0.5). Here k is in the reciprocal axes of the conventional cell."]}, "run_times": {"relaxation_and_ground_state": ["The learned potential PET-MAD, first guess at the structure, which DFT may not use (12 atoms): 11 s on 4 vCPUs (AMD EPYC).", "r²SCAN single point, 2 runs (12 atoms): 15 s (168 k-points) and 18 s (48 k-points, spin-polarised) on 4 vCPUs (AMD EPYC).", "r²SCAN single point (12 atoms, 240 k-points): 9 s on 16 vCPUs (AMD EPYC).", "r²SCAN relaxation (12 atoms, 80 k-points, 5 steps): 8 s on 16 vCPUs (AMD EPYC).", "r²SCAN single point with band energies (12 atoms, 100 k-points, bands at 192 k-points): 9 s on 16 vCPUs (AMD EPYC).", "r²SCAN single point with band energies, 2 runs (12 atoms, 100 k-points): 12 s (bands at 11 k-points) and 14 s (bands at 22 k-points) on 4 vCPUs (AMD EPYC).", "Together these used 12 vCPU-minutes."]}}